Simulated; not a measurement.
{"formula": "RbBaAsS4", "space_group": "P2_1/m", "property": "band gap under pressure", "method": {"name": "r²SCAN+rVV10, from cells of slightly less and more volume with the shape and atoms relaxed, at 0 K", "program": "dft", "known_error": "In our tests of r²SCAN on nine mostly stiff crystals without moments, the gap's dE/d ln V was on average 1.0 eV from the measured one and its dE/dP 7 meV per GPa, though a soft crystal's error per GPa can be many times that."}, "notes": ["The remaining notes are on the crystal's structure and ground state.", "The gap in r²SCAN+rVV10 is typically 20 to 30% too narrow, by our tests."], "structure": {"cell": {"a": 6.714, "b": 6.849, "c": 9.3, "beta": 108.32}, "sites": [["Rb", "2e", 0.1904, 0.25, 0.4189], ["Ba", "2e", 0.2811, 0.25, 0.9633], ["As", "2e", 0.6836, 0.25, 0.7862], ["S", "2e", 0.8379, 0.25, 0.0332], ["S", "2e", 0.9042, 0.25, 0.6615], ["S", "4f", 0.517, 0.0039, 0.2627]], "relaxed_in": "r²SCAN+rVV10", "starting_structure": "a calculated one from the Alexandria database"}, "values": {"gap_slope_with_pressure_meV_per_GPa": -129, "gap_slope_with_log_volume_eV": 2.16, "least_direct_gap_slope_with_log_volume_eV": 2.16, "hydrostatic_bulk_modulus_GPa": 16.7}, "ground_state": {"method": "r²SCAN+rVV10", "program": "dft", "energy_above_hull_meV_per_atom": 0, "band_gap_eV": 2.14, "magnetic_order": "none"}, "notes_on_the_results": {"notes": ["With 2% less and more volume (steps of 0.02 in ln V), and the shape and atoms relaxed, the pressure changes by +0.36 and −0.31 GPa, which is a bulk modulus of 16.7 GPa. Each 1% of volume changes a by 0.43%, b by 0.19% and c by 0.26%, and the angles too.", "The r²SCAN+rVV10 gap changes by −43 meV when squeezed and by +43 meV when stretched, so dE/d ln V is 2.16 eV and dE/dP is −129.2 meV per GPa.", "The gap stays direct, so the least direct gap has nearly the same slope."]}, "run_times": {"this_property": ["r²SCAN+rVV10 relaxation in a fixed cell, 9 runs (14 atoms, 96 k-points): from 8 s to 46 s (both of those: 3 steps) on 16 vCPUs, summing to 3.2 min.", "r²SCAN+rVV10 single point with band energies, 3 runs (14 atoms, 24 k-points, bands at 57 k-points): 11 to 15 s each on 16 vCPUs (Intel Xeon), summing to 41 s.", "Together these used 63 vCPU-minutes."]}}